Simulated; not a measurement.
{"reaction": "W(vinyl)F5 → WF5 + vinyl", "what": "Loss of vinyl from pentafluoro(vinyl)tungsten as a radical, in the gas", "ligands": {"vinyl": "vinyl"}, "about": "Each species is calculated as one uncharged molecule in vacuum, in its lowest form found, whatever its form in a real solid, liquid or vapour. Molecules are chosen to fill series, and some have never been made.", "series": ["Loss of X from WF5X as a radical, in the gas"], "method": {"program": "The DFT code, in Gaussian basis sets, with all electrons and scalar relativity (X2C).", "structures": "Shapes, conformers and spins were searched with the learned potential OrbMol-v2. The lowest few of each spin were then relaxed in PBE0-D3(BJ), which also gave the harmonic vibrations. That used x2c-TZVPPall on C and H, and the energies' basis on other atoms.", "energies": "Single points on those structures, each with a search for lower electronic states, in x2c-TZVPPall (quadruple zeta from K on) with added diffuse functions, and with no counterpoise correction. Open shells are unrestricted, and so is a singlet where that lowers it. Each species has the spin that is lowest in ωB97M-V, which is the main method. ωB97M(2) is a double hybrid. Its second-order term can fail badly for a partly filled d shell, above all in the first row.", "CCSD(T)": "On restricted Hartree–Fock orbitals, in x2c-TZVPPall, plus MP2's change on going to x2c-QZVPPall with added diffuse functions. Hf to Hg instead have cc-pwCVTZ-PP and cc-pwCVQZ-PP, with core potentials. The valence is correlated, with any shells just under it, and the rest is frozen. It isn't extrapolated to a complete basis.", "thermal_terms": "An ideal gas at 1 bar, of rigid rotors with PBE0-D3(BJ)'s unscaled harmonic vibrations. The entropy of modes under about 100 cm⁻¹ is damped by Grimme's formula. Only one conformer counts, so entropies and free energies of floppy molecules are rough. All the methods share these terms, and the spin–orbit shift.", "charges_and_bond_orders": "Intrinsic charges and spin populations come from the DFT code's own form of intrinsic atomic orbitals, and bond orders are Wiberg–Mayer indices in similar orbitals.", "spin_orbit_coupling": "Its shift is that of self-consistent two-component PBE0, in a triple-zeta basis with spin–orbit core potentials on heavy atoms. A light degenerate radical has its first-order lowering instead, and a free F, Cl or Br atom has its hydride's shift plus that lowering (an atom's from the DFT code's built-in PBE atom)."}, "check_against_measurements": "This reaction counts as unchecked, as the check had too few cases like it. On 30 measured transition metals' bond enthalpies (nearly all to F, Cl or methyl, and none of them to Zr or Hf), ωB97M-V is off by a mean of 18 kJ/mol (4.8%), and passes the marks that were set beforehand.", "check_of_the_search": "Of 139 random reactions that were searched again, with 2.5 times the effort and other random starts, 0 of 263 species and 2 of 32 saddles came out over 4 kJ/mol lower. The largest fall in a barrier was 41 kJ/mol (13%). The reaction enthalpies moved by a mean of 0.1 kJ/mol (0.04%). That leaves out 1 whose repeat hadn't ended.", "products_less_reactants": {"enthalpy_at_298_K_kJ_per_mol": {"ωB97M-V": 222.3, "PBE0-D3(BJ)": 230.8, "r²SCAN-D4": 247.4, "ωB97M(2)": 240.1, "CCSD(T)": 232.9}, "agreement": "The 5 values agree on its sign. They span 25 kJ/mol, or 11% of ωB97M-V's.", "its_parts_kJ_per_mol": {"ωB97M-V electronic energy": 242.1, "spin–orbit shift": -6.9, "PBE0-D3(BJ) zero-point energy": -17.4, "heating to 298 K": 4.5}, "PBE0-D3(BJ)_entropy_at_298_K_J_per_mol_K": 188, "ωB97M-V_Gibbs_energy_at_1_bar_kJ_per_mol": {"298 K": 166, "500 K": 128, "700 K": 90}, "D3(BJ)_dispersion's_part_of_PBE0's_value_kJ_per_mol": 10.4}, "the_broken_bond_in_PBE0-D3(BJ)": {"ligand": "vinyl", "distances_Å": {"W–C": 2.091}, "bond_order": 0.89, "relaxed_force_constant_N_per_m": 253, "ligand's_intrinsic_charge_e": -0.17, "ligand's_Bader_charge_e": -0.24, "electronic_energy_to_part_the_unrelaxed_fragments_kJ_per_mol": 333, "their_relaxation_afterwards_kJ_per_mol": {"the rest": -65, "the ligand": -17}}, "ceilings_on_the_rate": {"method": "A rough ceiling, as no path was searched: the equilibrium constant, times the rate at which the two products would rejoin if every collision of hard spheres 5 Å across did so, and at most kT/h. A barrier to rejoining, a change of spin or the need to line up makes the real rate lower, perhaps by powers of ten. It's the forward rate alone, in the high-pressure limit, so a small molecule at a reactor's pressure can be far slower, and a surface far faster. The rates aren't checked against measurements, and an error of 10 kJ/mol changes one 8-fold at 300 °C. The methods share their entropies, whose error can be tenfold too, and isn't in the spread.", "200 °C": {"log10_of_the_rate_per_s": {"ωB97M-V": -4.8, "PBE0-D3(BJ)": -5.7, "r²SCAN-D4": -7.6, "ωB97M(2)": -6.7, "CCSD(T)": -6.0}, "spread_across_methods_in_powers_of_ten": 2.8, "in_ωB97M-V": {"set_by": "the products' parting", "ΔH_kJ_per_mol": 222, "log10_of_the_prefactor_of_exp(−ΔH/RT)_per_s": 19.7}}, "300 °C": {"log10_of_the_rate_per_s": {"ωB97M-V": -0.5, "PBE0-D3(BJ)": -1.3, "r²SCAN-D4": -2.8, "ωB97M(2)": -2.2, "CCSD(T)": -1.5}, "spread_across_methods_in_powers_of_ten": 2.3, "in_ωB97M-V": {"set_by": "the products' parting", "ΔH_kJ_per_mol": 221, "log10_of_the_prefactor_of_exp(−ΔH/RT)_per_s": 19.6}}, "400 °C": {"log10_of_the_rate_per_s": {"ωB97M-V": 2.4, "PBE0-D3(BJ)": 1.8, "r²SCAN-D4": 0.5, "ωB97M(2)": 1.1, "CCSD(T)": 1.6}, "spread_across_methods_in_powers_of_ten": 1.9, "in_ωB97M-V": {"set_by": "the products' parting", "ΔH_kJ_per_mol": 220, "log10_of_the_prefactor_of_exp(−ΔH/RT)_per_s": 19.5}}}, "species": [{"species": "W(vinyl)F5", "name": "pentafluoro(vinyl)tungsten", "formula": "C2H3F5W", "spin": "singlet", "starts_relaxed": {"by the learned potential": 32, "by DFT, until clearly higher": 1}, "in_PBE0-D3(BJ)": {"bonds_to_the_centre": [{"ligand": "vinyl", "count": 1, "distances_Å": {"W–C": 2.091}, "bond_order": 0.89, "relaxed_force_constant_N_per_m": 253, "ligand's_intrinsic_charge_e": -0.17}, {"ligand": "F", "count": 4, "distances_Å": {"W–F": 1.844}, "bond_order": 0.8, "relaxed_force_constant_N_per_m": 421, "ligand's_intrinsic_charge_e": -0.43}, {"ligand": "F", "count": 1, "distances_Å": {"W–F": 1.862}, "bond_order": 0.75, "relaxed_force_constant_N_per_m": 391, "ligand's_intrinsic_charge_e": -0.44}], "angles_degrees": {"C–W–F": [80, 85, 89, 103, 155], "F–W–F": [82, 83, 85, 88, 94, 106, 111, 164, 165]}, "centre's_charge_e": {"intrinsic": 2.33, "Bader": 3.3}, "dipole_moment_D": 2.83, "highest_filled_level_eV": -8.98, "orbital_gap_eV": 4.82, "zero_point_energy_kJ_per_mol": 141.5, "entropy_at_298_K_J_per_mol_K": 419, "strongest_harmonic_infrared_bands_[cm⁻¹,km/mol]": [[535, 42], [632, 122], [697, 461], [741, 64], [983, 34]], "atoms_Å": "W 0.000 0.000 0.000; C 0.526 1.765 2.484; C -0.315 1.401 1.519; H 1.545 1.399 2.519; H 0.218 2.439 3.278; H -1.321 1.821 1.506; F -0.221 1.427 -1.148; F -1.821 -0.205 -0.150; F 1.724 0.136 0.658; F 0.887 -0.731 -1.465; F -0.132 -1.599 0.892"}}, {"species": "WF5", "name": "tungsten pentafluoride", "formula": "F5W", "spin": "doublet", "⟨S²⟩_in_ωB97M-V": 0.752, "starts_relaxed": {"by the learned potential": 16, "by DFT, until clearly higher": 5}, "in_PBE0-D3(BJ)": {"bonds_to_the_centre": [{"ligand": "F", "count": 2, "distances_Å": {"W–F": 1.826}, "bond_order": 0.88, "relaxed_force_constant_N_per_m": 272, "ligand's_intrinsic_charge_e": -0.42}, {"ligand": "F", "count": 2, "distances_Å": {"W–F": 1.882}, "bond_order": 0.73, "relaxed_force_constant_N_per_m": 450, "ligand's_intrinsic_charge_e": -0.5}, {"ligand": "F", "count": 1, "distances_Å": {"W–F": 1.805}, "bond_order": 0.89, "relaxed_force_constant_N_per_m": 545, "ligand's_intrinsic_charge_e": -0.4}], "angles_degrees": {"F–W–F": [90, 109, 125, 126, 179]}, "centre's_charge_e": {"intrinsic": 2.25, "Bader": 3.08}, "centre's_intrinsic_spin_population": 0.84, "dipole_moment_D": 0.73, "highest_filled_level_eV": -6.92, "orbital_gap_eV": 3.11, "zero_point_energy_kJ_per_mol": 27.9, "entropy_at_298_K_J_per_mol_K": 373, "strongest_harmonic_infrared_bands_[cm⁻¹,km/mol]": [[194, 22], [647, 177], [663, 285], [748, 157], [760, 21]], "atoms_Å": "W 0.000 0.000 0.000; F -0.777 -0.632 -1.526; F -0.736 -1.440 0.963; F 1.660 -0.736 0.181; F 0.746 1.425 -0.978; F -0.762 1.170 1.144"}}, {"species": "vinyl", "name": "vinyl radical", "formula": "C2H3", "smiles": "[CH]=C", "spin": "doublet", "⟨S²⟩_in_ωB97M-V": 0.762}], "run_times": ["search over shapes, conformers and spins, with the learned potential OrbMol-v2, 3 runs (5 to 11 atoms): 14 to 73 s each on 4 vCPUs (AMD EPYC).", "PBE0-D3(BJ) relaxations and vibrations, in the DFT code (11 atoms): 244 s on 8 vCPUs (AMD EPYC).", "single points in four functionals, with PBE0's charges and bond orders, in the DFT code (11 atoms): 131 s on 8 vCPUs (AMD EPYC).", "PBE0-D3(BJ) relaxations and vibrations, in the DFT code, 2 runs (5 to 6 atoms): 19 to 1,628 s each on 4 vCPUs (AMD EPYC).", "single points in four functionals, with PBE0's charges and bond orders, in the DFT code, 2 runs (5 to 6 atoms): 16 to 118 s each on 4 vCPUs (AMD EPYC).", "PBE0 single points without and with spin–orbit coupling, in the DFT code, 3 runs (5 to 11 atoms): 5 to 35 s each on 4 vCPUs (AMD EPYC).", "CCSD(T) in a triple-zeta basis, and MP2 in a quadruple-zeta one, in the DFT code, 2 runs (6 to 11 atoms): 285 to 362 s each on 16 vCPUs (AMD EPYC).", "CCSD(T) in a triple-zeta basis, and MP2 in a quadruple-zeta one, in the DFT code (5 atoms): 8 s on 4 vCPUs (AMD EPYC).", "PBE0-D3(BJ) single points of the two unrelaxed fragments, in the DFT code (6 atoms): 22 s on 4 vCPUs (AMD EPYC)."]}